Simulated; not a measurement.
{"formula": "MnRh2O4", "space_group": "Fd-3m", "property": "band gap and magnetic moments under pressure", "method": {"name": "r²SCAN+U (U = 1.7 eV on Mn), from cells of slightly less and more volume with the shape and atoms relaxed, at 0 K", "program": "dft", "known_error": "In our tests of r²SCAN on nine mostly stiff crystals without moments, the gap's dE/d ln V was on average 1.0 eV from the measured one and its dE/dP 7 meV per GPa, though a soft crystal's error per GPa can be many times that, and those tests say nothing of a magnet's slopes."}, "notes": ["The remaining notes are on the crystal's structure and ground state.", "In our tests on oxides, the gap in r²SCAN with a U missed measured ones by 0.5 eV on average, and was about as often too wide as too narrow.", "r²SCAN+U can choose the wrong magnetic order, or give one to a crystal that really has none."], "caution": "Some of these results are doubtful; see the notes after them.", "structure": {"origin_choice": 2, "cell": {"a": 8.634}, "sites": [["Mn", "8a", 0.125, 0.125, 0.125], ["Rh", "16d", 0.5, 0.5, 0.5], ["O", "32e", 0.2627, 0.2627, 0.2627]], "relaxed_in": "r²SCAN+U (U = 1.7 eV on Mn)", "starting_structure": "a calculated one from the Materials Project"}, "values": {"gap_slope_with_pressure_meV_per_GPa": 4.5, "gap_slope_with_log_volume_eV": -0.85, "least_direct_gap_slope_with_log_volume_eV": -0.85, "log_moment_slope_with_log_volume": 0.16, "hydrostatic_bulk_modulus_GPa": 189}, "ground_state": {"method": "r²SCAN+U", "program": "dft", "energy_above_hull_meV_per_atom": 0, "band_gap_eV": 1.31, "magnetic_order": "antiferromagnetic"}, "notes_on_the_results": {"notes": ["With 2% less and more volume (steps of 0.02 in ln V), and the shape and atoms relaxed, in the same magnetic order, the pressure changes by +3.96 and −3.62 GPa, which is a bulk modulus of 189 GPa.", "The r²SCAN+U gap changes by +17 meV when squeezed and by −17 meV when stretched, so dE/d ln V is −0.85 eV and dE/dP is 4.5 meV per GPa.", "The gap stays direct, so the least direct gap has nearly the same slope.", "The integral of the spin density's size, which is 0.69 μB per atom, changes by −0.33% when squeezed and by +0.31% when stretched, so d ln m/d ln V is 0.16.", "A slope of under 1 eV in the volume is within the method's error, so even its sign is unsure."]}, "run_times": {"this_property": ["r²SCAN+U relaxation in a fixed cell, 3 runs (14 atoms, 6×6×6 k-mesh, spin-polarised, 3 steps): 14 to 16 s each on 16 vCPUs (AMD EPYC), summing to 45 s.", "r²SCAN+U single point with band energies, 3 runs (14 atoms, 6×6×6 k-mesh, bands at 22 k-points, spin-polarised): 22 to 27 s each on 4 vCPUs (AMD EPYC), summing to 76 s.", "Together these used 17 vCPU-minutes."]}}